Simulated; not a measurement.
{"formula": "CdZnS2", "space_group": "Pmc2_1", "property": "point defect", "of": {"defect": "Zn vacancy"}, "method": {"name": "HSE06 supercell at one k-point, with the atoms held where r²SCAN left them after a search in PBEsol, and corrected for its size", "program": "VASP 6.6.1, with our DFT code for the band gap and the permittivities, and pydefect 0.10.1 for the correction", "known_error": "This sort of defect wasn't checked systematically, but donors' levels deeper than 0.1 eV were 0.3 eV from measured ones on average, and anion vacancies' 0.5 eV; it binds localised holes less deeply than our study in r²SCAN, by up to 2 eV in the widest gaps."}, "notes": ["Charges from +4 to −2 were calculated, in a supercell of 48 atoms whose images lie 9.5 Å apart. There, at one mean-value k-point, away from Γ, VASP relaxed 48 defect structures with PBEsol, and then, with r²SCAN, the best at each charge that the defect held. A relaxation stops, often at its first step in the second functional, once it is predicted to gain under 4 meV more in the first or 8 meV in the second, and that gain is counted. One that runs out of steps may have up to 50 meV left. The size correction (after Kumagai and Oba) uses a static permittivity of 8.6 to 9.1 by axis.", "At a charge of 0 or above, the vacancy's holes can bond the anions around it in many ways. So further starting structures brought those anions together, or moved one towards the empty site. The most promising new structures, if any, were also relaxed in r²SCAN, and count where it finds them clearly lower. A still lower one isn't ruled out.", "Only the nearest neighbours are listed, so longer bonds may be left out.", "The remaining notes are on the crystal's structure and ground state.", "The gap in r²SCAN is typically 20 to 30% too narrow, by our tests."], "caution": "Some of these results are doubtful; see the notes after them.", "structure": {"cell": {"a": 3.951, "b": 6.937, "c": 6.516}, "sites": [["Cd", "2a", 0, 0.1718, 0], ["Zn", "2b", 0.5, 0.338, 0.4961], ["S", "2a", 0, 0.1803, 0.3903], ["S", "2b", 0.5, 0.3533, 0.8548]], "relaxed_in": "r²SCAN", "starting_structure": "a calculated one from the Alexandria database"}, "values": {"host_band_gap_eV": 2.62, "stable_charges": [2, 0, -2], "transition_levels": [{"charges": "+2/0", "above_valence_band_eV": 0.75, "below_conduction_band_eV": 1.87}, {"charges": "0/-2", "above_valence_band_eV": 1.03, "below_conduction_band_eV": 1.59}]}, "ground_state": {"method": "r²SCAN", "program": "our DFT code", "energy_above_hull_meV_per_atom": 13, "magnetic_order": "none"}, "notes_on_the_results": {"notes": ["VASP then ran HSE06 on eight of the defect's structures and on the perfect cell, with the atoms held. Those are the states that were stable in r²SCAN or might become so, and the hybrid hasn't tested any other charge. The valence-band top is the perfect cell's highest level, moved by r²SCAN's step from its k-point to the true top, and the gap of 2.6 eV is HSE06's by our DFT code.", "As the Fermi level rises through the gap, the defect's charge goes from +2 to 0, then −2. (+2/0) lies 0.75 eV above the valence-band top and 1.87 eV below the conduction-band bottom. It takes more than one electron at once (negative U), and there the charge +1 lies 0.30 eV higher. (0/−2) lies 1.03 eV above the valence-band top and 1.59 eV below the conduction-band bottom. It takes more than one electron at once (negative U), and there the charge −1 lies 0.13 eV higher.", "Counting from the valence-band top, the study from r²SCAN's energies, in the same gap, has (+2/−1) unsettled at 0.65 eV; (−1/−2) at 1.15 eV. That study's energy at a charge of −1 isn't plain r²SCAN's, whose self-interaction tends to spread a carrier. The trapped hole's energy is taken from its orbital, as calculated in the same structure without that carrier.", "At a charge of −2, its 4 nearest S (at first 2.33 to 2.36 Å away) move about 0.05 Å inwards. At a charge of 0, its 4 nearest S (at first 2.33 to 2.36 Å away) move by up to 0.1 Å outwards and 0.5 Å inwards, and two S have formed a bond of 2.11 Å. At a charge of +2, one S atom nearby moves 2.1 Å, into the empty site, and then has 2 S at 2.08 Å.", "With self-interaction taken out, the study in r²SCAN traps a hole 1.15 eV from the valence-band top, at a charge of −1. Methods can differ by half an eV or more on such a carrier, even on one structure.", "HSE06 often makes so wide a gap too narrow, by a few tenths of an eV or, in the widest, by over 2 eV, so levels may lie further from one edge or both than is given, and one just inside the true gap may be missed.", "Another form of this crystal is 5 meV per atom lower, so this one may be unstable to a distortion that this supercell can't hold."]}, "run_times": {"this_property": ["Our DFT code, r²SCAN single point (8 atoms, 54 k-points): 10 s on 4 vCPUs (AMD EPYC).", "Our DFT code, HSE06 single point (8 atoms, 54 k-points): 39 s on 16 vCPUs (AMD EPYC).", "Our DFT code, r²SCAN single point with band energies (8 atoms, 108 k-points, bands at 4 k-points): 12 s on 4 vCPUs (AMD EPYC).", "Our DFT code, r²SCAN DFPT Γ-point phonons, permittivity and Born charges with their ground state (8 atoms, 90 k-points, further k-points of its own for the field's response): 36 s on 16 vCPUs (AMD EPYC).", "pydefect, finite-size charge corrections, 59 runs: 2 to 4 s each on 4 vCPUs (Intel Xeon), summing to 2.1 min.", "Its runs, timed or not, include those on the perfect crystal, and the semilocal search for the defect's structures."]}}